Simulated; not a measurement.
{"formula": "Rb5PtO2Se", "space_group": "P4/mmm", "property": "refractive index and optical absorption", "method": {"name": "r²SCAN+rVV10 by independent particles, moved to HSE06's gap, without excitons, local fields, phonons or spin–orbit coupling", "program": "dft", "known_error": "We have no test on magnets, and in our tests on 54 other crystals with direct gaps over 1.2 eV, it missed the refractive index measured below the gap by 3% on average."}, "notes": ["Spin–orbit coupling, which is left out, may change the gap and this spectrum.", "The onsets share the error of HSE06's gap. In our one test on a magnet of a 4d or 5d metal HSE06's gap was about 2 eV wider than the measured one, and in 44 magnetic insulators of 3d metals it missed by 0.7 eV on average.", "The remaining notes are on the crystal's structure and ground state.", "Without a U, the gap in r²SCAN+rVV10 of a compound with moments on an open d shell can be several times too narrow.", "The magnetic orders were compared without spin–orbit coupling, which is strong on Pt, and can change which is lowest.", "r²SCAN+rVV10 can choose the wrong magnetic order, or give one to a crystal that really has none."], "caution": "Some of these results are doubtful; see the notes after them.", "structure": {"cell": {"a": 5.523, "c": 9.242}, "sites": [["Rb", "1a", 0, 0, 0], ["Rb", "4i", 0, 0.5, 0.2617], ["Pt", "1b", 0, 0, 0.5], ["O", "2g", 0, 0, 0.2913], ["Se", "1c", 0.5, 0.5, 0]], "relaxed_in": "r²SCAN+rVV10", "starting_structure": "a calculated one from the Alexandria database"}, "values": {"refractive_index_at_long_wavelengths": 1.83, "electronic_permittivity": 3.34, "refractive_index_at_589_nm": 1.91, "refractive_index_at_589_nm_by_polarisation": {"across c": 1.86, "along c": 2.0}, "birefringence_at_long_wavelengths": 0.114, "birefringence_at_589_nm": 0.161, "abbe_number": null, "onset_of_direct_absorption_at_1_per_μm_eV": 2.68, "onset_above_band_gap_eV": 1.05, "onset_of_direct_absorption_at_10_per_μm_eV": 2.73, "direct_absorption_at_589_nm_per_μm": 0.028, "efficiency_of_an_ideal_solar_cell_0.5_μm_thick_by_direct_absorption_percent": 4.5}, "ground_state": {"method": "r²SCAN+rVV10", "program": "dft", "energy_above_hull_meV_per_atom": 0, "magnetic_order": "antiferromagnetic"}, "notes_on_the_results": {"notes": ["Every transition is moved up by 1.34 eV, which makes the least direct gap 1.67 eV, as in HSE06. The band gap in HSE06 is 1.63 eV, and without phonons nothing is absorbed between the two.", "The transition across r²SCAN+rVV10's least direct gap is forbidden or nearly so: its Kane energy 2|p|²/m is under 0.01 eV. No transition at that point up to 3.0 eV higher has a mean Kane energy of 1 eV.", "Direct absorption that is under 1 per μm, but can still matter in a thick piece, begins at the least direct gap of 1.67 eV.", "Some polarisation reaches 1 per μm at 2.54 eV, and each has done so by 3.46 eV. But they don't all reach it at once until 3.90 eV. By axis, it is first reached at 2.69 eV across c and 2.54 eV along c.", "Up to 9 eV, the mean ε₂, smoothed by 0.1 eV, has peaks of 0.50 at 2.7 eV, 4.3 at 4.3 eV, 3.6 at 6.7 eV and 3.4 at 7.5 eV.", "Light of 589 nm lies above the direct gap, so the index there is the real part of a complex one, which we haven't tested and which can change fast with the wavelength. The mean index rises by 0.0991 from 656 to 486 nm, for an Abbe number of 9.2, which doesn't count, since the crystal absorbs at or near those wavelengths.", "Sunlight (AM1.5G) offers 24.6 mA/cm² above the band gap of 1.63 eV, of which a film 500 nm thick on a mirror, with no reflection at its front, absorbs 3.8. With only the radiative loss of a perfect absorber with that gap, a film's efficiency would be 4.5%. That is as uncertain as the absorption near the edge.", "The shift exceeds the gap that it corrects, so the strength of the absorption near the edge is uncertain. Where that absorption is strong, the index is uncertain too, even at long wavelengths. In a magnet one shift for all transitions is crude, and those within an ion's own shell, which colour many such crystals, are missing. Its magnetic order, with its orbitals, has less symmetry than the given structure, and so adds to any difference between polarisations. Domains, or warmth, would average that part out. If p, d or f levels of Pt form a band edge, spin–orbit coupling mixes them, which can brighten a weak or forbidden transition, though not one that parity forbids, and can shrink the spread between polarisations.", "The order of its spins splits polarisations that the given structure makes alike, so the spread of the onsets is unsure, and the birefringence may owe something to that order.", "HSE06 can hold up moments and open a false gap in a compound of a 4d or 5d metal that is really a metal, as many ruthenates and molybdates are.", "The remaining notes are on the crystal's structure and ground state.", "In its magnetic order, a distortion strains the crystal by up to 0.3% and shifts atoms by up to 0.05 Å, which is averaged out in the structure that is given."]}, "run_times": {"this_property": ["HSE06 single point with band energies (18 atoms, 16 k-points, bands at 1 k-point, spin-polarised): 33 s on 32 vCPUs (Intel Xeon).", "r²SCAN+rVV10 single point with independent-particle optics (18 atoms, 64 k-points, 199 bands, k·p interpolation between the k-points, spin-polarised): 2.5 min on 16 vCPUs (Intel Xeon).", "r²SCAN+rVV10 single point with independent-particle optics (18 atoms, 64 k-points, 1 k-point for the optics, 34 empty bands, spin-polarised): 58 s on 16 vCPUs (Intel Xeon).", "Together these used 74 vCPU-minutes."]}}